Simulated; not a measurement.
{"material": "I4/m Ta₄N₅(001) on P4/mmm Ba₂Nb₅O₉(001)", "family": "joints between two conductors", "design": {"substrate": "Ba2Nb5O9", "film": "Ta4N5", "fit": 1}, "method": "One abrupt interface between two stoichiometric slabs in vacuum, at 0 K, with the film strained to the substrate. Indices are on the axes of each space group's standard setting. Each crystal was relaxed beforehand in r²SCAN+rVV10 in VASP. The learned potential PET-MAD ranked its faces and endings, and with D3 chose the arrangement, and but for magnetic metals and some other magnets set the film's thinning and inner displacements and each slab's far face, which DFT holds as they are. r²SCAN+rVV10 in our DFT code (PAW, 480 eV, dipole correction) relaxed up to 6 Å on each side of the interface, and the same atoms of each slab alone, for up to three pairs of endings. The values are those of the pair with the highest work of separation less the cost of its two cuts, which is the potential's less what the bare slabs gain in DFT.", "check_against_measurements": {"summary": "The works were compared with published values for 30 pairs. The 6 pairs of solid elements, whose values rest on estimated surface energies, were 0.27 J/m² off (root mean square), but the 24 of a metal on a carbide, nitride or boride, mostly measured as liquid drops and then raised by 28% (the median by which the solid metals' calculated surface energies exceed their liquids' measured surface tensions), were 1.3 J/m² too high on average, and their differences hardly beat predicting none (1.15 against 1.26 J/m²). The work functions of 41 faces, nearly all of elements, were 0.31 eV off, and 0.11 eV too low on average. Works between other compounds, and the distance, are unchecked. About a fifth of the library was added after this comparison: most of its magnets, ordered alloys and semimetals, every crystal of over 24 atoms, and those with Pr, Nd or a noble gas.", "properties": {"work of separation": {"bar": "missed, with an error in a change of 1.18 J/m², against a bar of 0.45 and 1.44 for predicting no change", "least_change_taken_as_resolved": "1.45 J/m²"}, "contact potential": {"bar": "missed, with an error in a change of 0.41 eV, against a bar of 0.30 and 0.82 for predicting no change", "least_change_taken_as_resolved": "0.45 eV"}}}, "warnings": ["Nothing tests how far the two crystals would react in time, or whether this interface could be grown. Other faces, endings or oxygen contents can give very different values."], "substrate": {"formula": "Ba2Nb5O9", "space_group": "P4/mmm", "lattice_lengths_A": [4.168, 4.168, 12.203], "face": "(001)", "cells_in_the_ending": 1, "outer_planes_before_relaxing": "NbO₂, Nb₂O at 2.1 Å", "on_the_relaxed_bare_face": "each element's outermost atom lies at a depth of 0.0 Å for O, 0.1 Å for Nb and 6.1 Å for Ba", "bare_work_function_eV": 3.1}, "film": {"formula": "Ta4N5", "space_group": "I4/m", "lattice_lengths_A": [6.849, 6.849, 4.263], "face": "(001)", "cells_in_the_ending": 1, "outer_planes_before_relaxing": "Ta₄N₅, Ta₄N₅ at 2.1 Å", "on_the_relaxed_bare_face": "each element's outermost atom lies at a depth of 0.0 Å for N and 0.5 Å for Ta", "note": "The lattice lengths are the unstrained crystal's, and the bare levels the strained film's.", "bare_work_function_eV": 2.8}, "fit": "2 cells of Ta₄N₅(001) on 5 of Ba₂Nb₅O₉(001), with [1-10] along [120], in 86.9 Å² and 188 atoms; the film is strained by −3.8% and −3.8% in the plane and +1.5% along its normal", "values": {"work_of_separation_J_per_m2": 2.7, "shortest_distance_across_A": 2.12, "contact_potential_eV": -0.3}, "standard_errors": {}, "definitions": {"work_of_separation_J_per_m2": "The energy to part the interface into two relaxed slabs, with the film still strained.", "shortest_distance_across_A": "The shortest distance between an atom of the substrate and one of the film.", "contact_potential_eV": "The film's work function less the substrate's, on the bare faces that join."}, "search": ["the learned potential PET-MAD, with D3's dispersion, relaxed 32 placings of 2 pairs of endings, and has a work of separation of 2.27 J/m² for this one", "Ba₂Nb₅O₉ ends, before relaxing and in one cell of its face, in NbO₂, Nb₂O at 2.1 Å", "Ta₄N₅ ends, before relaxing and in one cell of its face, in Ta₄N₅, Ta₄N₅ at 2.1 Å"], "other_endings": ["in the same DFT with Ba₂Nb₅O₉ ending in BaO, NbO₂ at 2.1 Å, which ranks 1.56 J/m² behind: contact potential +0.80 eV and work of separation 1.14 J/m², with a bare work function of 2.00 eV for Ba₂Nb₅O₉ and Ta–O nearest across (its joined cell's furthest atom, of Ba, moved 0.34 Å)"], "bonding": "shortest distance across 2.12 Å (Ta–O, the film's atom first); contacts within 1.17 times their covalent radii and 0.7 Å of both atoms' shortest: Ta–O 9.2 per nm² at 2.12–2.18 Å, N–Nb 5.8 per nm² at 2.21–2.22 Å", "structure": {"cell_A": [[4.168, 8.336, 0.0], [-8.336, 4.168, 0.0], [0.0, 0.0, 38.4]], "symbols": "Ba O Nb O O O Ba O O Nb Nb Nb O Nb O O Ba O Nb O O O Ba O O Nb Nb Nb O Nb O O Ba O Nb O O O Ba O O Nb Nb Nb O Nb O O Ba O Nb O O O Ba O O Nb Nb Nb O Nb O O Ba O Nb O O O Ba O O Nb Nb Nb O Nb O O Ta Ta Ta Ta N N N N N Ta Ta Ta Ta N N N N N Ta Ta Ta Ta N N N N N Ta Ta Ta Ta N N N N N Ta Ta Ta Ta N N N N N Ta Ta Ta Ta N N N N N Ta Ta Ta Ta N N N N N Ta Ta Ta Ta N N N N N Ta Ta Ta Ta N N N N N Ta Ta Ta Ta N N N N N Ta Ta Ta Ta N N N N N Ta Ta Ta Ta N N N N N", "substrate_atoms": 80, "positions_from_the_learned_potential_A": [[-4.16, 4.17, 7.57], [-2.09, 6.25, 7.44], [-2.08, 6.25, 9.42], [-4.17, 6.25, 9.4], [-2.08, 4.16, 9.4], [-2.09, 6.25, 11.39], [-4.17, 4.17, 11.54], [-4.17, 6.25, 13.39], [-2.08, 4.16, 13.44], [-2.08, 6.24, 13.56], [-4.17, 6.25, 15.51], [-2.08, 4.15, 15.57], [-4.16, 4.16, 15.55], [-2.18, 6.24, 17.56], [-4.17, 6.25, 17.58], [-2.11, 4.15, 17.71], [-4.16, 8.33, 7.57], [-2.09, 10.41, 7.44], [-2.08, 10.42, 9.42], [-4.17, 10.42, 9.4], [-2.08, 8.33, 9.4], [-2.09, 10.42, 11.39], [-4.17, 8.34, 11.54], [-4.17, 10.42, 13.43], [-2.08, 8.33, 13.43], [-2.08, 10.42, 13.57], [-4.17, 10.43, 15.54], [-2.09, 8.33, 15.54], [-4.18, 8.34, 15.55], [-2.08, 10.42, 17.48], [-4.16, 10.47, 17.7], [-2.14, 8.34, 17.7], [-8.33, 4.17, 7.57], [-6.26, 6.25, 7.44], [-6.25, 6.25, 9.42], [-0.0, 2.08, 9.4], [-6.25, 4.16, 9.4], [-6.25, 6.25, 11.39], [-4.17, 12.5, 11.54], [0.0, 2.09, 13.44], [-6.26, 4.17, 13.43], [-6.25, 6.26, 13.56], [0.01, 2.08, 15.57], [-6.24, 4.16, 15.54], [-8.33, 4.17, 15.55], [-6.15, 6.26, 17.56], [0.02, 2.06, 17.7], [-6.2, 4.16, 17.7], [0.01, 4.17, 7.57], [2.08, 6.25, 7.44], [2.08, 6.25, 9.42], [-0.0, 6.25, 9.4], [-6.25, 8.33, 9.4], [2.08, 6.25, 11.39], [0.0, 4.17, 11.54], [-0.0, 6.24, 13.44], [2.07, 4.17, 13.44], [2.08, 6.25, 13.56], [-0.01, 6.25, 15.57], [2.08, 4.17, 15.57], [-0.0, 4.17, 15.62], [2.08, 6.35, 17.56], [-0.02, 6.27, 17.71], [-6.23, 8.35, 17.71], [0.01, 8.33, 7.57], [-2.09, 2.08, 7.44], [-2.08, 2.08, 9.42], [-0.0, 10.42, 9.4], [2.09, 8.33, 9.4], [-2.09, 2.08, 11.39], [0.0, 8.34, 11.54], [-4.17, 2.08, 13.43], [2.08, 8.33, 13.39], [-2.08, 2.08, 13.56], [-0.0, 10.41, 15.54], [2.09, 8.33, 15.51], [-0.01, 8.33, 15.55], [-2.08, 1.99, 17.56], [-0.01, 10.37, 17.7], [2.08, 8.33, 17.58], [-2.0, 2.1, 30.5], [2.0, 6.23, 30.5], [-0.01, 8.42, 30.5], [-4.15, 12.42, 30.5], [2.09, 8.33, 30.96], [-4.2, 10.38, 30.74], [-4.13, 2.12, 30.74], [0.05, 2.05, 30.74], [-0.03, 6.29, 30.74], [0.02, 6.19, 28.49], [-0.02, 2.14, 28.49], [-4.1, 10.44, 28.49], [-0.05, 10.4, 28.49], [-2.08, 10.42, 28.42], [0.08, 8.31, 28.48], [4.09, 8.36, 28.48], [2.12, 6.34, 28.48], [-2.11, 2.0, 28.48], [-2.02, 2.03, 26.34], [2.03, 6.3, 26.34], [0.06, 8.39, 26.33], [4.12, 8.28, 26.33], [2.09, 8.34, 26.3], [-4.14, 10.37, 26.3], [-4.19, 2.13, 26.3], [0.05, 2.12, 26.3], [-0.04, 6.22, 26.31], [0.05, 6.2, 24.09], [-0.04, 2.13, 24.08], [-4.11, 10.47, 24.09], [-0.05, 10.37, 24.09], [-2.08, 10.42, 24.16], [0.04, 8.29, 24.2], [-0.03, 0.05, 24.2], [2.13, 6.28, 24.17], [-2.12, 2.05, 24.18], [-2.05, 2.02, 21.99], [2.05, 6.31, 21.98], [0.04, 8.36, 22.0], [4.14, 8.31, 22.0], [2.09, 8.33, 22.01], [-4.1, 10.4, 21.97], [-0.07, 10.44, 21.97], [0.03, 2.17, 21.97], [-0.03, 6.17, 21.97], [0.05, 6.25, 19.86], [-0.05, 2.08, 19.86], [-4.19, 10.53, 19.88], [0.03, 10.31, 19.87], [-2.08, 10.42, 19.71], [-0.03, 8.29, 19.84], [-8.3, 4.22, 19.84], [2.11, 6.33, 19.8], [-2.1, 2.01, 19.8], [-4.08, 8.35, 30.5], [-4.25, 4.15, 30.5], [-6.26, 6.33, 30.5], [-2.06, 6.17, 30.5], [-4.16, 6.25, 30.96], [-2.12, 4.13, 30.74], [-6.21, 8.37, 30.74], [-2.04, 8.3, 30.74], [-6.28, 4.2, 30.74], [-6.23, 4.1, 28.49], [-2.1, 8.39, 28.49], [-2.02, 4.19, 28.49], [2.03, 4.15, 28.49], [0.01, 4.17, 28.42], [-6.17, 6.22, 28.48], [-2.16, 6.28, 28.48], [-4.14, 4.25, 28.48], [-4.19, 8.25, 28.48], [-4.11, 8.28, 26.34], [-4.22, 4.22, 26.34], [-6.19, 6.31, 26.33], [-2.13, 6.2, 26.33], [-4.16, 6.25, 26.3], [-2.05, 4.12, 26.3], [2.06, 4.22, 26.3], [-2.03, 8.37, 26.3], [-6.3, 4.14, 26.31], [-6.2, 4.11, 24.08], [-2.13, 8.39, 24.09], [-2.03, 4.22, 24.09], [2.04, 4.12, 24.09], [0.01, 4.17, 24.15], [-6.21, 6.21, 24.18], [-2.11, 6.3, 24.17], [-4.12, 4.2, 24.2], [-4.21, 8.3, 24.2], [-4.14, 8.29, 22.0], [-4.19, 4.21, 22.0], [-6.19, 6.28, 21.99], [-2.14, 6.22, 21.98], [-4.16, 6.25, 22.01], [-2.01, 4.14, 21.97], [2.01, 4.2, 21.97], [-2.06, 8.42, 21.97], [-6.27, 4.09, 21.97], [-6.14, 4.19, 19.88], [-2.19, 8.31, 19.88], [-2.08, 4.21, 19.86], [-6.25, 8.29, 19.86], [0.0, 4.17, 19.72], [-6.18, 6.23, 19.8], [-2.16, 6.27, 19.79], [-4.12, 4.14, 19.84], [-4.21, 8.37, 19.84]], "relaxed_positions_A": [[-4.16, 4.17, 7.57], [-2.09, 6.25, 7.44], [-2.08, 6.25, 9.42], [-4.17, 6.25, 9.4], [-2.08, 4.16, 9.4], [-2.09, 6.25, 11.39], [-4.17, 4.17, 11.54], [-4.17, 6.25, 13.37], [-2.08, 4.17, 13.43], [-2.08, 6.25, 13.54], [-4.17, 6.25, 15.47], [-2.08, 4.17, 15.54], [-4.17, 4.16, 15.53], [-2.18, 6.24, 17.57], [-4.17, 6.25, 17.55], [-2.11, 4.14, 17.63], [-4.16, 8.33, 7.57], [-2.09, 10.41, 7.44], [-2.08, 10.42, 9.42], [-4.17, 10.42, 9.4], [-2.08, 8.33, 9.4], [-2.09, 10.42, 11.39], [-4.17, 8.34, 11.54], [-4.17, 10.41, 13.42], [-2.08, 8.34, 13.42], [-2.08, 10.42, 13.55], [-4.18, 10.42, 15.52], [-2.09, 8.33, 15.53], [-4.17, 8.34, 15.53], [-2.08, 10.42, 17.48], [-4.17, 10.45, 17.64], [-2.12, 8.33, 17.64], [-8.33, 4.17, 7.57], [-6.26, 6.25, 7.44], [-6.25, 6.25, 9.42], [-0.0, 2.08, 9.4], [-6.25, 4.16, 9.4], [-6.25, 6.25, 11.39], [-4.17, 12.5, 11.54], [-0.0, 2.09, 13.43], [-6.26, 4.16, 13.42], [-6.26, 6.25, 13.54], [0.0, 2.08, 15.54], [-6.25, 4.18, 15.53], [-8.33, 4.17, 15.53], [-6.15, 6.26, 17.57], [0.03, 2.07, 17.64], [-6.22, 4.17, 17.64], [0.01, 4.17, 7.57], [2.08, 6.25, 7.44], [2.08, 6.25, 9.42], [-0.0, 6.25, 9.4], [-6.25, 8.33, 9.4], [2.08, 6.25, 11.39], [0.0, 4.17, 11.54], [0.0, 6.24, 13.43], [2.08, 4.17, 13.43], [2.08, 6.25, 13.54], [-0.0, 6.25, 15.54], [2.08, 4.16, 15.54], [-0.0, 4.17, 15.58], [2.07, 6.34, 17.59], [-0.03, 6.27, 17.64], [-6.23, 8.36, 17.63], [0.01, 8.33, 7.57], [-2.09, 2.08, 7.44], [-2.08, 2.08, 9.42], [-0.0, 10.42, 9.4], [2.09, 8.33, 9.4], [-2.09, 2.08, 11.39], [0.0, 8.34, 11.54], [-4.17, 2.09, 13.42], [2.08, 8.33, 13.38], [-2.08, 2.09, 13.54], [0.01, 10.41, 15.52], [2.08, 8.33, 15.48], [-0.01, 8.33, 15.53], [-2.07, 1.99, 17.59], [0.0, 10.39, 17.64], [2.08, 8.33, 17.55], [-2.0, 2.1, 30.44], [2.0, 6.23, 30.44], [-0.02, 8.42, 30.44], [-4.15, 12.42, 30.44], [2.08, 8.33, 30.91], [-4.21, 10.38, 30.69], [-4.13, 2.12, 30.68], [0.04, 2.05, 30.68], [-0.04, 6.28, 30.68], [0.02, 6.19, 28.43], [-0.02, 2.14, 28.43], [-4.11, 10.44, 28.43], [-0.06, 10.4, 28.43], [-2.08, 10.42, 28.37], [0.08, 8.31, 28.42], [4.08, 8.36, 28.43], [2.11, 6.33, 28.43], [-2.11, 2.0, 28.43], [-2.03, 2.03, 26.28], [2.03, 6.3, 26.28], [0.05, 8.39, 26.27], [4.11, 8.28, 26.28], [2.09, 8.33, 26.24], [-4.14, 10.37, 26.24], [-4.2, 2.13, 26.25], [0.05, 2.11, 26.25], [-0.05, 6.22, 26.25], [0.06, 6.18, 24.03], [-0.06, 2.15, 24.03], [-4.1, 10.48, 24.01], [-0.07, 10.36, 24.01], [-2.08, 10.42, 24.09], [0.01, 8.28, 24.16], [-0.01, 0.05, 24.16], [2.14, 6.28, 24.16], [-2.14, 2.05, 24.16], [-2.03, 2.01, 22.02], [2.03, 6.32, 22.02], [0.07, 8.38, 21.97], [4.1, 8.29, 21.97], [2.08, 8.33, 21.96], [-4.13, 10.37, 21.89], [-0.04, 10.46, 21.89], [0.06, 2.12, 21.87], [-0.06, 6.21, 21.87], [0.07, 6.22, 19.75], [-0.07, 2.11, 19.75], [-4.21, 10.53, 19.8], [0.04, 10.31, 19.8], [-2.08, 10.42, 19.69], [-0.06, 8.28, 19.81], [-8.27, 4.22, 19.81], [2.11, 6.34, 19.81], [-2.11, 1.99, 19.81], [-4.08, 8.35, 30.44], [-4.25, 4.15, 30.44], [-6.27, 6.33, 30.44], [-2.07, 6.16, 30.44], [-4.17, 6.25, 30.91], [-2.12, 4.13, 30.69], [-6.22, 8.37, 30.68], [-2.04, 8.3, 30.68], [-6.29, 4.2, 30.68], [-6.23, 4.1, 28.43], [-2.11, 8.39, 28.43], [-2.03, 4.18, 28.43], [2.03, 4.15, 28.43], [0.0, 4.16, 28.37], [-6.18, 6.22, 28.42], [-2.17, 6.28, 28.43], [-4.14, 4.25, 28.43], [-4.2, 8.25, 28.43], [-4.11, 8.28, 26.28], [-4.23, 4.22, 26.28], [-6.2, 6.31, 26.27], [-2.14, 6.2, 26.28], [-4.17, 6.25, 26.24], [-2.06, 4.12, 26.24], [2.05, 4.21, 26.25], [-2.04, 8.37, 26.25], [-6.3, 4.14, 26.25], [-6.19, 4.1, 24.01], [-2.15, 8.4, 24.01], [-2.02, 4.22, 24.02], [2.02, 4.11, 24.02], [-0.0, 4.17, 24.09], [-6.22, 6.19, 24.15], [-2.11, 6.31, 24.15], [-4.11, 4.19, 24.16], [-4.22, 8.31, 24.16], [-4.13, 8.27, 21.98], [-4.21, 4.23, 21.98], [-6.18, 6.3, 22.0], [-2.15, 6.2, 22.0], [-4.17, 6.25, 21.94], [-2.03, 4.11, 21.88], [2.03, 4.22, 21.88], [-2.04, 8.38, 21.9], [-6.3, 4.12, 21.9], [-6.12, 4.15, 19.81], [-2.22, 8.35, 19.82], [-2.11, 4.19, 19.77], [-6.23, 8.31, 19.76], [-0.0, 4.17, 19.65], [-6.26, 6.22, 19.79], [-2.08, 6.28, 19.79], [-4.12, 4.18, 19.78], [-4.22, 8.32, 19.78]], "largest_force_eV_per_A": 0.2}, "run_times": ["structure search with the learned potential PET-MAD and D3 (188 atoms): 350 s on 16 vCPUs (AMD EPYC).", "r²SCAN+rVV10 relaxation of a slab in our DFT code, 5 runs (80 to 188 atoms): 325 to 4,258 s each on 16 vCPUs (AMD EPYC).", "r²SCAN+rVV10 single point of a slab in our DFT code, 3 runs (80 to 188 atoms): 195 to 3,788 s each on 16 vCPUs (AMD EPYC).", "r²SCAN+rVV10 relaxation of a slab in our DFT code, 2 runs (108 to 188 atoms): 223 to 403 s each on 16 vCPUs (AMD EPYC).", "r²SCAN+rVV10 single point of a slab in our DFT code, 2 runs (108 to 188 atoms): 66 to 283 s each on 16 vCPUs (AMD EPYC)."]}